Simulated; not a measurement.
{"formula": "RbNaMg2P2", "space_group": "P4mm", "property": "spin–orbit splittings at the band edges", "method": {"name": "r²SCAN with spin–orbit coupling", "program": "dft", "known_error": "In our tests on 11 semiconductors with no atom heavier than tellurium, r²SCAN's split-off energies were typically 5% under the measured ones (in Carrier and Wei, arXiv:cond-mat/0403409), while its gaps are usually too narrow, and its spin splittings have had only one test against measurement (Sakano et al., arXiv:1205.3005)."}, "notes": ["The bands, and so the gap, were made self-consistent with spin–orbit coupling, with no atom moved.", "The remaining notes are on the crystal's structure and ground state.", "The gap in r²SCAN+rVV10 is typically 20 to 30% too narrow, by our tests."], "structure": {"cell": {"a": 4.368, "c": 7.762}, "sites": [["Rb", "1a", 0, 0, 0], ["Na", "1b", 0.5, 0.5, 0.3118], ["Mg", "2c", 0.5, 0, 0.6239], ["P", "1a", 0, 0, 0.4345], ["P", "1b", 0.5, 0.5, 0.8022]], "relaxed_in": "r²SCAN+rVV10", "starting_structure": "a calculated one from the Open Quantum Materials Database"}, "values": {"r²SCAN_gap_without_the_coupling_eV": 1.77, "r²SCAN_gap_with_the_coupling_eV": 1.75, "valence_top_at": "Z", "conduction_bottom_at": "Γ", "valence_spin_splitting_meV": 0, "valence_spin_splitting_coefficient_α_eV_Å": "under 0.05", "conduction_spin_splitting_meV": 0, "conduction_spin_splitting_coefficient_α_eV_Å": "under 0.05"}, "ground_state": {"method": "r²SCAN+rVV10", "program": "dft", "energy_above_hull_meV_per_atom": 36, "magnetic_order": "none"}, "notes_on_the_results": {"notes": ["Without the coupling, neither edge is a threefold level that lies clear of the other bands, so no split-off energy is given.", "Spins at the valence edge: the band's two branches lie within 1 meV of each other. Near Z they have no splitting that is linear in k, or one with a coefficient under 0.05 eV Å.", "Spins at the conduction edge: the band's two branches lie within 1 meV of each other. Near Γ they have no splitting that is linear in k, or one with a coefficient under 0.05 eV Å."]}, "run_times": {"this_property": ["r²SCAN single point, 2 runs (6 atoms): 7 s (64 k-points) and 10 s (294 k-points) on 4 vCPUs (Intel Xeon).", "r²SCAN single point with band energies, 2 runs (6 atoms, 64 k-points): 8 s (bands at 23 k-points) and 12 s (bands at 64 k-points) on 4 vCPUs (Intel Xeon).", "r²SCAN+SOC single point with band energies (6 atoms, 64 k-points, with a search for the band edges over many further k-points): 10 s on 16 vCPUs (Intel Xeon).", "Together these used 5.1 vCPU-minutes."]}}